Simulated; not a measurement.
{"property": "capture of carriers at a defect's level", "host": "Hf₀.₅Zr₀.₅O₂ in hafnia's polar orthorhombic form, with Hf and Zr in alternate (001) planes", "formula": "HfZrO4", "space_group": "Pc", "defect": "Al on a site of Zr next to Ti on a site of Hf", "symbol": "Al_Zr–Ti_Hf", "level": "(-1/-2)", "method": "Every value is calculated by DFT, and not measured, in our plane-wave PAW DFT code. Each is under its method's name: the screened hybrid HSE06; DD-r²SCAN, which is r²SCAN with a share of 1/ε∞ = 0.205 of unscreened exact exchange; the middle-range hybrid HISS; or plain r²SCAN, whose gap is too narrow. The cell has 144 sites, on r²SCAN's lattice, with one mean-value k-point and smooth cutoffs centred on 510 eV (HSE06 and HISS) and 540 eV (DD-r²SCAN and r²SCAN). Each charge's start came from a search of many sites, shapes and spins in r²SCAN and HSE06, on an earlier build. HSE06 relaxed those starts. To find two states that a downhill path joins, one charge's structure is then given the other charge and relaxed. Each method relaxed both states at those spins, and followed each along the line through the minima, with closed shells kept unpolarised. Lower electronic states were searched for at both minima's structures, and not at the other points. The points take a looser SCF tolerance than the default, which moved a test's energy by under 0.2 meV. Where the carrier leaves its orbital on the defect, the difference of the two curves is extended as a straight line. Levels have Kumagai and Oba's correction (Phys. Rev. B 89, 195205), and count from that method's own band edges. The ions beyond the cell are added, as a second vibration that a point charge displaces, to the relaxation energies, Huang–Rhys factors, light, barriers and cross-sections. Cross-sections follow Alkauskas, Yan and Van de Walle (Phys. Rev. B 90, 075202), on each method's anharmonic curves. All take HSE06's electron–phonon coupling with the bands within 26 meV of the edge, uncorrected for the cell's charge, and a point charge's Sommerfeld factor at HSE06's harmonic mean mass. That analysis is by our own code. There is no spin–orbit coupling, dispersion term, vibrational entropy or narrowing of the gap by vibrations.", "lab_check": {"result": "This kind missed most of the marks that were set before it was compared with measurements. Only its levels passed. The figures are HSE06's, mostly for Si, Ge and GaN, and no gate oxide or silicon nitride was checked.", "levels": "Passed in HSE06 and DD-r²SCAN, and missed in the other two. 55 of 57 were found, and missed by 0.13 eV on average (10% of the gap), and by up to 0.67. DD-r²SCAN's missed by 0.13, HISS's by 0.18 and r²SCAN's by 0.28. Differences within a host missed by 0.14 eV, which is 90% of their mean size, though those over 0.2 eV had the right sign in 93% of pairs. The only three in oxides (Ga₂O₃ and ZnO) were all about 0.4 eV too shallow (34 to 71% of their depth). HSE06's gaps of GaN and AlN are 8% too narrow, and the other hybrids' 5 to 16% too wide. Oxides' gaps may be further off.", "relaxation_energies": "Missed. 20 were too large by 0.17 eV on average (53% of the measured mean), as an offset and not a factor, and the other hybrids' were larger still. In GaN about 0.07 eV of that comes from how the measured ones are defined. Changes within a host were good to 28%, and those over 0.1 eV had the right sign in 96% of pairs. Ten phonon energies were 37% too low, largely as they leave out the ions beyond the cell.", "light": "Missed. All 16 energies were too low, by 0.45 eV on average (17%; DD-r²SCAN's missed by 12% and HISS's by 11%) and by up to 1.3 in ZnO, though changes over 0.2 eV within a host all had the right sign. Ten widths in GaN were within 11% on average, but their order was unreliable.", "cross_sections": "Missed badly. 30 of 44 got a value. The 16 that release under three times their relaxation energy were off by a median factor of 10, and by up to 10⁵. The other 14 were off by a median factor of about 6,000, and by up to 10¹⁰ or more, nearly all too low, as were all 7 at attractive centres.", "barriers": "Missed. The cross-sections' own had a value for only 11, which missed by 0.02 eV on average, or as much as their size. Of the 16 classical barriers on the curves, 8 were under 0.1 eV, and the rest were 0.12 to 2.3 eV. So a high barrier or a small cross-section here doesn't show that the real capture is slow."}, "known_error": "A random sample, of 69 levels of 25 defects, was repeated in HSE06 in a cell about twice as large, at one k-point. In gaps over 2 eV the levels moved by 0.3% of the gap on average, the relaxation energies by 1.5% of their mean and the barriers by 5% of theirs. In narrower gaps those were 1.3%, 7% and 27%, the last mostly in a few cases. Cross-sections typically moved under twofold, but at worst by over 10⁵ (in Ge). By the later, fuller set of those repeats, about one in nine distances between the minima, and one in seven Huang–Rhys factors, moved by 10% or more. Searching 26 crossings in all coordinates changed their barriers by about 20% of their mean, and lowered 5 by over 0.1 eV. In a small cell, VASP's HSE06 repeated 172 sums of the two relaxation energies to 0.3% of their mean in the wider gaps, and to 0.5% in the narrower. In one more it ended in another electronic state, and was 55% higher. A barrier that rests on an extended curve is rough. Searching 61 defects again, with three times the random moves, found a lower state at 7 of their 183 stable charges (4%).", "definitions": "Q is the mass-weighted distance along the straight line from the higher charge's minimum (x = 0) to the lower's (x = 1). A charge's relaxation energy is its energy at the other's structure above its own minimum. Its phonon energy is from the cell's curvature along Q about that minimum, and its Huang–Rhys factor counts the phonons in its relaxation. A barrier on the curves is the least classical energy at which the two states meet, with the carrier at its band's edge. Tunnelling or a crossing off the line can make a real activation energy far lower, and a repulsive centre's field adds to it. Marcus's is (released − λ)²/4λ, for the mean relaxation energy λ, where the two are within twofold. A capture is inverted if it releases more than the final charge's relaxation energy. Light's energies are vertical ones, between the level and that band's edge. They're given where they lie in the gap and both charges keep the carrier on the defect, and don't show that it glows. A width is at half height, for a Gaussian. It takes one vibration along the line for all those in the cell, and so is narrower than they would give wherever soft and stiff ones both take part. A cross-section is for direct capture by many phonons alone, into one final structure, and is the coefficient over √(3kT/m), with the density-of-states mass. It leaves out capture through excited or hydrogen-like states, other vibrations, Auger capture and light, so a real one can be far larger. The carrier is taken to be in its band, though many oxides trap holes by themselves. A host's atom between the sites, with an empty site beside it, has sometimes just swung aside by about 1 Å, with its bonds whole. A small v is a vacancy.", "notes_with_values_in_HSE06_unless_they_name_another_method": ["In this host HSE06 traps a hole with no defect, about 0.35 eV from its band's edge. So a defect binds one only by as much as its level is deeper than that.", "Some of these results are doubtful; see the notes after them."], "band_gap_eV": {"HSE06": 5.62, "DD-r²SCAN": 6.33, "HISS": 6.49, "r²SCAN": 4.47}, "level_above_valence_band_eV": {"HSE06": 3.87, "DD-r²SCAN": 4.15, "HISS": 4.07, "r²SCAN": 3.43}, "distance_between_the_minima_u½Å": {"HSE06": 1.91, "DD-r²SCAN": 1.92, "HISS": 1.92, "r²SCAN": 1.79}, "longest_move_of_an_atom_Å": {"HSE06": 0.14, "DD-r²SCAN": 0.14, "HISS": 0.15, "r²SCAN": 0.14}, "part_of_each_relaxation_energy_from_ions_beyond_the_cell_eV": 0.29, "states": [{"charge": -1, "net_spin_μB": 0, "structure_in_HSE06": "One Al lies on a 7-fold site of Zr, with 6 O at 1.90 to 2.16 Å. One Ti lies on a 7-fold site of Hf, with 6 O at 1.85 to 2.22 Å. Those two atoms are 4.12 Å apart.", "relaxation_energy_eV": {"HSE06": 1.09, "DD-r²SCAN": 1.12, "HISS": 1.2, "r²SCAN": 0.94}, "phonon_energy_meV": {"HSE06": 45, "DD-r²SCAN": 46, "HISS": 48, "r²SCAN": 43}, "Huang_Rhys_factor": {"HSE06": 21.0, "DD-r²SCAN": 22.0, "HISS": 23.0, "r²SCAN": 19.0}}, {"charge": -2, "net_spin_μB": 1, "structure_in_HSE06": "One Al lies on a 7-fold site of Zr, with 6 O at 1.91 to 2.14 Å. One Ti lies on a 7-fold site of Hf, with 6 O at 2.01 to 2.19 Å. Those two atoms are 4.11 Å apart.", "relaxation_energy_eV": {"HSE06": 1.12, "DD-r²SCAN": 1.16, "HISS": 1.27, "r²SCAN": 0.89}, "phonon_energy_meV": {"HSE06": 44, "DD-r²SCAN": 44, "HISS": 46, "r²SCAN": 41}, "Huang_Rhys_factor": {"HSE06": 23.0, "DD-r²SCAN": 23.0, "HISS": 25.0, "r²SCAN": 18.0}}], "electron_capture": {"reaction": "Al_Zr–Ti_Hf(-1) + e⁻ → Al_Zr–Ti_Hf(-2)", "centre": "repulsive", "energy_released_eV": {"HSE06": 1.75, "DD-r²SCAN": 2.18, "HISS": 2.42, "r²SCAN": 1.04}, "barrier_rests_on_an_extended_curve_in": "DD-r²SCAN and r²SCAN", "barrier_on_the_curves_eV": {"r²SCAN": 0.01}, "Marcus's_barrier_eV": {"HSE06": 0.09, "DD-r²SCAN": 0.24, "HISS": 0.29, "r²SCAN": 0.0}, "emitted_light_eV": {"HSE06": 0.63, "DD-r²SCAN": 1.02, "HISS": 1.16, "r²SCAN": 0.15}, "its_width_at_0_K_eV": {"DD-r²SCAN": 0.58, "HISS": 0.62}, "absorbed_light_that_frees_the_carrier_eV": {"HSE06": 2.84, "DD-r²SCAN": 3.3, "HISS": 3.62, "r²SCAN": 1.98}, "doubts_on_the_cross_section": "With the coupling at Al_Zr–Ti_Hf(-1) instead, HSE06 gives 8.3e-19 cm².", "direct_multiphonon_cross_section_at_300_K_cm²": {"HSE06": 1.5e-16, "DD-r²SCAN": 5.8e-18, "HISS": 2.9e-18, "r²SCAN": 1.2e-15}, "its_range_among_the_hybrids_in_decades": 1.7, "in_HSE06": {"coupling_eV_per_u½Å": 0.095, "coupling_taken_at": "Al_Zr–Ti_Hf(-2)", "Sommerfeld_factor_at_300_K": 0.015, "coefficient_at_300_K_cm³_per_s": 1.3e-09, "cross_section_cm²": {"150 K": 3e-17, "450 K": 3.6e-16}, "its_activation_energy_near_300_K_eV": 0.06}}, "hole_capture": {"reaction": "Al_Zr–Ti_Hf(-2) + h⁺ → Al_Zr–Ti_Hf(-1)", "centre": "attractive", "energy_released_eV": {"HSE06": 3.87, "DD-r²SCAN": 4.15, "HISS": 4.07, "r²SCAN": 3.43}, "barrier_on_the_curves_eV": {"DD-r²SCAN": "over 2.5"}, "Marcus's_barrier_eV": {"HSE06": 1.73, "DD-r²SCAN": 1.99, "HISS": 1.64, "r²SCAN": 1.72}, "emitted_light_eV": {"HSE06": 2.78, "DD-r²SCAN": 3.03, "HISS": 2.87, "r²SCAN": 2.48}, "its_width_at_0_K_eV": {"HSE06": 0.55, "DD-r²SCAN": 0.56, "HISS": 0.58, "r²SCAN": 0.52}, "absorbed_light_that_frees_the_carrier_eV": {"HSE06": 4.99, "DD-r²SCAN": 5.31, "HISS": 5.34, "r²SCAN": 4.32}, "doubts_on_the_cross_section": "In HSE06 the capture releases over three times its relaxation energy, where one vibration gives far too little, and other routes usually take over. An attractive centre often captures much faster through its hydrogen-like states.", "direct_multiphonon_cross_section_at_300_K_cm²": {"HSE06": "under 1e-24", "DD-r²SCAN": "under 1e-24", "HISS": "under 1e-24", "r²SCAN": "under 1e-24"}, "in_HSE06": {"coupling_eV_per_u½Å": 0.0004, "coupling_taken_at": "Al_Zr–Ti_Hf(-1)", "Sommerfeld_factor_at_300_K": 18.0}}, "agreement_between_methods": {"the_level_lies": {"in the gap's upper half": "HSE06, DD-r²SCAN, HISS and r²SCAN"}, "the_lower_barrier_on_the_curves_is": {"the electron's": "HSE06, DD-r²SCAN, HISS and r²SCAN"}, "the_electron's_capture_is": {"inverted": "HSE06, DD-r²SCAN, HISS and r²SCAN"}, "the_hole's_capture_is": {"inverted": "HSE06, DD-r²SCAN, HISS and r²SCAN"}, "range_of_λ_among_the_hybrids_as_percent_of_its_mean": 11}, "atoms_in_HSE06": {"orbital_that_takes_the_carrier": "By Löwdin's projections at x = 0.5 and one k-point, which can make like atoms differ, it has 83% on Ti1 (mostly d), and 1% on the half of the atoms that is furthest from the defect.", "bonds_and_near_distances_that_change_most_Å_from_-1_to_-2": ["O1–Ti1 1.850 → 2.033", "Zr1–O7 3.161 → 3.005", "Zr1–O1 2.193 → 2.057", "O7–Ti1 1.995 → 2.116", "Hf1–O1 2.233 → 2.116", "Zr2–O10 2.423 → 2.307"], "columns": "atom | place at x = 0, in Å from the defect's middle | move to x = 1, in Å | moments at x = 0 and 1, in μB | Bader charges likewise", "nearest_atoms": ["Al1 | -1.64 0.02 -1.24 | 0.00 0.00 0.01 | 0.00 0.00 | 2.59 2.59", "Ti1 | 1.64 -0.02 1.24 | 0.00 0.07 0.00 | 0.00 0.87 | 2.43 2.10", "O1 | 0.67 -1.42 0.52 | -0.04 -0.13 -0.01 | 0.00 0.01 | -1.28 -1.35", "O2 | -0.35 1.16 -0.44 | 0.03 -0.02 0.03 | 0.00 0.00 | -1.45 -1.46", "O4 | 2.05 -0.90 2.90 | 0.01 -0.01 0.07 | 0.00 0.00 | -1.31 -1.35", "O5 | -0.61 -1.40 -2.06 | -0.01 0.01 0.00 | 0.00 0.00 | -1.47 -1.48", "O6 | -3.18 -0.90 -2.06 | -0.01 0.00 0.01 | 0.00 0.00 | -1.44 -1.44", "O7 | 3.24 -0.92 0.46 | 0.00 -0.08 -0.12 | 0.00 0.02 | -1.34 -1.37", "O8 | -2.35 1.34 -2.60 | 0.00 0.00 0.00 | 0.00 0.00 | -1.47 -1.47", "O9 | 2.43 1.34 -0.04 | 0.08 0.07 -0.02 | 0.00 0.00 | -1.36 -1.39", "O10 | 0.22 1.05 2.23 | -0.09 0.04 0.08 | 0.00 0.02 | -1.37 -1.39", "O11 | -2.82 1.42 -0.09 | 0.02 -0.01 -0.01 | 0.00 0.00 | -1.41 -1.42", "O12 | 2.82 1.43 2.44 | -0.02 0.04 0.02 | 0.00 0.01 | -1.37 -1.38", "Hf1 | -1.15 -2.53 1.19 | 0.03 0.00 -0.01 | 0.00 0.00 | 2.77 2.77", "Zr1 | 1.15 -2.46 -1.35 | -0.01 0.04 0.07 | 0.00 0.01 | 2.74 2.72", "Zr2 | -1.46 0.09 3.68 | 0.01 0.02 -0.01 | 0.00 0.00 | 2.73 2.73"]}, "curves_in_HSE06": {"columns": "x | Q in u½Å | the cell's energy in eV above its own minimum, of Al_Zr–Ti_Hf(-1) | of Al_Zr–Ti_Hf(-2). Brackets mark a point that the curve leaves out, as one charge's electrons are changing their state there or before it, and a dash one that wasn't obtained.", "points": ["-1.55 | -2.96 | 2.625 | –", "-1.17 | -2.24 | 1.422 | –", "-0.79 | -1.52 | 0.620 | (2.472)", "-0.41 | -0.77 | 0.154 | 1.628", "0.00 | 0.00 | 0.000 | 0.837", "0.25 | 0.48 | 0.054 | 0.475", "0.50 | 0.95 | 0.210 | 0.211", "0.75 | 1.43 | 0.461 | 0.053", "1.00 | 1.91 | 0.801 | 0.000", "1.41 | 2.69 | 1.539 | 0.138", "1.85 | 3.54 | 2.591 | 0.598", "2.31 | 4.41 | 3.932 | 1.400", "2.78 | 5.31 | 5.630 | 2.604"]}, "host_crystal": {"primitive_cell_Å": ["0.0000 5.0511 0.0000", "-0.0077 0.0000 5.0781", "5.2654 0.0000 -0.0080"], "supercell_matrix": [[-2, 1, -1], [1, -2, -1], [-1, -2, 1]], "nearest_image_Å": 12.5, "means_over_directions_in_r²SCAN": {"optical_permittivity": 4.88, "static_permittivity": 23.6, "mean_longitudinal_optical_phonon_meV": 83}, "masses_of_one_band_and_valley_in_HSE06": {"electron": {"density_of_states": 1.8, "harmonic_mean": 1.8}, "hole": {"density_of_states": 2.5, "harmonic_mean": 1.7}}}, "notes_on_the_results": {"notes_with_values_in_HSE06_unless_they_name_another_method": ["This Al_Zr–Ti_Hf(-1) lies 0.09 eV above the lowest that was found at that charge, and so is metastable. The level between the two charges' lowest states is at 3.95 eV from the valence band's edge."]}, "run_times": ["HSE06 relaxation and search for lower electronic states in our DFT code, 4 runs (144 atoms): 34 to 59 s each on one H100.", "HSE06 in our DFT code: both charges' relaxations, the points of both curves, and the searches for lower electronic states (144 atoms): 279 s on one H100.", "HSE06 relaxation of the perfect supercell, and band edges in the primitive cell, in our DFT code (144 atoms): 24 s on one H200.", "HSE06 electron–phonon couplings with the band edges in our DFT code (144 atoms): 158 s on one H100.", "DD-r²SCAN in our DFT code: both charges' relaxations, the points of both curves, and the searches for lower electronic states (144 atoms): 312 s on one H100.", "DD-r²SCAN relaxation of the perfect supercell, and band edges in the primitive cell, in our DFT code (144 atoms): 24 s on one H200.", "HISS in our DFT code: both charges' relaxations, the points of both curves, and the searches for lower electronic states (144 atoms): 356 s on one H100.", "HISS relaxation of the perfect supercell, and band edges in the primitive cell, in our DFT code (144 atoms): 34 s on one H200.", "r²SCAN in our DFT code: both charges' relaxations, the points of both curves, and the searches for lower electronic states (144 atoms): 1,027 s on 32 vCPUs (Intel Xeon 6975P-C).", "r²SCAN relaxation of the perfect supercell, and band edges in the primitive cell, in our DFT code (144 atoms): 17 s on 32 vCPUs (AMD EPYC)."]}